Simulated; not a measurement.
{"formula": "Ca2NbIr4Ge3", "space_group": "P-4m2", "property": "plasma frequency and Fermi velocity", "method": {"name": "r²SCAN", "program": "The DFT code and BoltzTraP2 26.3.1", "known_error": "In our tests on 28 metals, its plasma frequencies missed the measured ones by 13% in the median and were mostly too high, most of all in the magnets Fe and FeSn, at 1.7 and 2.6 times the measured."}, "notes": ["BoltzTraP2 interpolated the bands from 126 irreducible k-points. The sums over the Fermi surface are at 300 K, without spin–orbit coupling. The plasma frequency is Drude's, unscreened. All electrons are taken to have one mean free path λ, which isn't calculated. Correlations that make electrons heavier are left out."], "structure": {"cell": {"a": 4.14, "c": 10.704}, "sites": [["Ca", "2g", 0, 0.5, 0.2633], ["Nb", "1a", 0, 0, 0], ["Ir", "1c", 0.5, 0.5, 0.5], ["Ir", "1d", 0, 0, 0.5], ["Ir", "2g", 0, 0.5, 0.8602], ["Ge", "1b", 0.5, 0.5, 0], ["Ge", "2g", 0, 0.5, 0.6266]], "relaxed_in": "r²SCAN", "starting_structure": "a calculated one from the Alexandria database"}, "values": {"plasma_frequency_eV": 2.69, "rms_fermi_velocity_1e5_m_per_s": 2.64, "resistivity_times_mean_free_path_1e-16_ohm_m2": 21.8, "lowest_plasma_frequency_eV": 1.4, "highest_plasma_frequency_eV": 3.14, "resistivity_times_mean_free_path_along_best_axis_1e-16_ohm_m2": 16.0, "resistivity_times_mean_free_path_along_worst_axis_1e-16_ohm_m2": 78.3}, "ground_state": {"method": "r²SCAN", "program": "dft", "energy_above_hull_meV_per_atom": 42, "magnetic_order": "none"}, "notes_on_the_results": {"notes": ["The plasma frequency is 3.14 eV in the ab plane and 1.40 along c, with a root mean square of 2.69. On their own k-mesh, these sums have 0.73 states per eV and atom at the Fermi level.", "The resistivity times λ is 16.0 × 10⁻¹⁶ Ω m² in the ab plane and 78.3 along c, with a harmonic mean of 21.8."]}, "run_times": {"this_property": ["r²SCAN single point with band energies (10 atoms, 256 k-points, bands at 50 k-points): 34 s on 4 vCPUs (AMD EPYC).", "r²SCAN single point with band energies, 2 runs (10 atoms, 256 k-points): 14 s (bands at 126 k-points) and 29 s (bands at 320 k-points) on 16 vCPUs (AMD EPYC).", "BoltzTraP2, band interpolation and Boltzmann transport, 2 runs (10 atoms, 7 bands): 3 s (50 irreducible k-points) and 3 s (126 irreducible k-points) on 4 vCPUs (AMD EPYC).", "Together these used 14 vCPU-minutes."]}}